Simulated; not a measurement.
{"formula": "Sc3Fe2Si3", "space_group": "Cmcm", "property": "dilute substitutional solute", "of": {"solute": "Ga"}, "method": {"name": "r²SCAN supercell, relaxed in a fixed cell and corrected for its strain", "program": "dft", "known_error": "In pure non-magnetic metals, plain r²SCAN missed 22 measured heats of solution by 0.13 eV on average and up to 0.5, 32 changes of volume by 0.6 Å³ and up to 3.8, with transition metals' the worst, and 18 bindings with a vacancy by 0.07 eV and up to 0.2, and all three heats at saturation were 0.3 to 0.7 eV too high; no compound was checked; no magnet was checked in this functional."}, "notes": ["One atom of Ga took the place of one of Si or Fe or Sc in an antiferromagnetic supercell of 80 atoms that repeats every 9.9 Å, and the atoms were relaxed in the fixed cell. Each of five unlike sites was calculated.", "An element's sites are numbered in the order in which the structure lists them.", "The remaining notes are on the crystal's structure and ground state.", "r²SCAN puts the magnetic metals Cr, Fe and Co too low in energy beside many of their compounds, so one that has been made can seem unstable, most of all where that element is among its competing phases.", "r²SCAN can give a metal moments that are too large, or that the real one lacks, and can choose the wrong order."], "structure": {"cell": {"a": 3.964, "b": 9.935, "c": 13.013}, "sites": [["Sc", "4c", 0, 0.1347, 0.25], ["Sc", "8f", 0, 0.417, 0.1129], ["Fe", "8f", 0, 0.2849, 0.583], ["Si", "4c", 0, 0.8297, 0.25], ["Si", "8f", 0, 0.1137, 0.0403]], "relaxed_in": "r²SCAN", "starting_structure": "a calculated one from the Materials Project"}, "values": {"replaces": "Si", "site": ["Si", "4c", 0, 0.8297, 0.25], "heat_of_solution_from_its_element_eV": -0.34, "chemical_potential_of_the_replaced_atom_for_that_heat_from_its_element_eV": -1.07, "heat_of_solution_at_saturation_eV": 0.3, "change_of_volume_Å3_per_solute_atom": 3.5}, "ground_state": {"method": "r²SCAN", "program": "dft", "energy_above_hull_meV_per_atom": 4, "magnetic_order": "antiferromagnetic"}, "notes_on_the_results": {"notes": ["Its heat of solution on Si1 is −0.34 eV, counted from α-Ga (space group Cmce), so dissolving it gives off heat. That is for the growth of the host that favours the solute most, with a chemical potential, counted from the element at 0 K, of −1.07 eV for Si, in equilibrium with solid ScFeSi from the Materials Project, solid Sc₂FeSi₂ from the Materials Project and solid Sc₂Fe₃Si from the Materials Project. The heat would be −0.28 eV on Si2, 0.48 eV on Fe, 1.16 eV on Sc1 and 1.57 eV on Sc2, in the growth that favours each. So those differences needn't be site preferences. The Ga prefers the site of Si1 to that of Fe by 0.82 eV where the host is grown poorest in Si, and the site of Si1 to that of Fe by 0.74 eV where it is poorest in Fe or Sc. At saturation the heat on Si1 is 0.30 eV, with chemical potentials, counted from the elements at 0 K, of −0.57 eV for Ga and −0.99 eV for Si, in equilibrium with solid ScFeSi from the Materials Project, solid Sc₂FeSi₂ from the Materials Project and solid Sc₂GaSi from OQMD. That heat depends on how stable solid Sc₂GaSi really is, for which only a predicted structure was used. The higher the heat at saturation, the less dissolves.", "With the Ga on Si1, relaxing moves the nearest atoms: 2 Fe by 0.05 Å outwards; 6 Sc by 0.01 Å outwards on average. The Ga ends 0.04 Å off the site, and as nearest neighbours has 2 Fe at 2.52 Å and 7 Sc at 2.80 to 3.01 Å. By the cell's stress and the host's bulk modulus, each atom of Ga would swell the crystal by 3.5 Å³, or 22% of a mean atom's volume. The Ga has next to no moment.", "On Si2 the Ga would change the volume by +4.7 Å³, and has 3 Fe at 2.37 to 2.44 Å, 1 Si at 2.50 Å and 3 Sc at 2.75 to 2.84 Å. On Fe it would change the volume by +4.9 Å³, and has 4 Si at 2.42 to 2.56 Å. On Sc1 it would change the volume by −2.8 Å³, ends 0.86 Å off the site, and has 3 Si at 2.55 to 2.80 Å, 2 Fe at 2.63 Å and 2 Sc at 2.89 Å. On Sc2 it would change the volume by −4.5 Å³, and has 7 Si at 2.76 to 3.39 Å, 4 Fe at 2.84 to 2.95 Å and 3 Sc at 3.25 to 3.29 Å.", "No site between the atoms was calculated. Each cell was relaxed again after the Ga had been pushed 0.3 Å off its place, so that no symmetry could hold it. That lowered the cell's energy by 0.08 eV for the lone Ga on Sc1, and the results above are for that form. A lower form may still have been missed. Zero-point motion and the entropy of vibrations are left out."]}, "run_times": {"this_property": ["Choice of a supercell: 2 s on 16 vCPUs (AMD EPYC).", "r²SCAN single point, 8 runs (spin-polarised): from 61 s (16 atoms, 720 k-points) to 11 min (80 atoms, 144 k-points) on 16 vCPUs (AMD EPYC), summing to 52 min.", "r²SCAN single point (80 atoms, 144 k-points, spin-polarised): 7.8 min on 32 vCPUs (AMD EPYC).", "r²SCAN relaxation in a fixed cell, 16 runs (80 atoms, 18 k-points, spin-polarised): from 1.9 min (4 steps) to 6.1 min (6 steps) on 16 vCPUs (AMD EPYC), summing to 49 min.", "Together these used 31 vCPU-hours.", "Its runs, timed or not, include those on the perfect crystal, but not any shared ones behind its elements' energies and its competing phases."]}}